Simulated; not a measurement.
{"formula": "Na3BO3", "space_group": "P2_1/c", "property": "Seebeck coefficient against doping and temperature", "of": {"carriers": "electrons"}, "method": {"name": "Boltzmann equation at a constant relaxation time, on r²SCAN's bands with spin–orbit coupling", "program": "The DFT code and BoltzTraP2 26.3.1", "known_error": "In our only tests with gaps over 1 eV in r²SCAN, on three oxides and TiCoSb, whose gaps reach 2.2 eV, it fell short of all 14 measured coefficients, typically by a third."}, "notes": ["BoltzTraP2 interpolated the bands from 120 k-points that symmetry leaves distinct, and misses further points near the edges by about 1 meV.", "Each mass is that of one parabolic band with as many electrons and the same conductivity or Seebeck coefficient.", "The values without an axis are for grains of all orientations side by side. In so low a symmetry the axes are the conductivity's principal ones, which are found anew at each doping and temperature.", "While one sign of carrier conducts, the coefficient depends on how the relaxation time changes with energy, and not on its length. The second set of values has scattering in proportion to the density of states, which in doped crystals missed measurements by more, nearly always falling short, and sometimes had the wrong sign.", "The highest power factor is sought among the dopings of 10¹⁷ to 10²¹ per cm³ that give the coefficient the carriers' own sign, and leave the Fermi level within 0.5 eV of the gap.", "Doping only moves the Fermi level in the static crystal's bands, which is crude at 10²¹ per cm³. Phonon drag and polarons are left out, and whether the crystal can be so doped or so heated isn't calculated.", "The remaining notes are on the crystal's structure and ground state.", "The gap in r²SCAN is typically 20 to 30% too narrow, by our tests."], "caution": "Some of these results are doubtful; see the notes after them.", "structure": {"cell": {"a": 5.661, "b": 7.408, "c": 9.535, "beta": 123.45}, "sites": [["Na", "4e", 0.0471, 0.1503, 0.4292], ["Na", "4e", 0.2073, 0.5266, 0.4543], ["Na", "4e", 0.4019, 0.2197, 0.2763], ["B", "4e", 0.2795, 0.6608, 0.8461], ["O", "4e", 0.0589, 0.6484, 0.8702], ["O", "4e", 0.2521, 0.5828, 0.7058], ["O", "4e", 0.4853, 0.2331, 0.0473]], "relaxed_in": "r²SCAN", "starting_structure": "a measured one from the Crystallography Open Database"}, "values": {"net_doping_per_cm3": [1e+18, 1e+19, 1e+20, 1e+21], "seebeck_coefficient_microvolt_per_K": {"300 K": [-408, -217, -70, null], "600 K": [-498, -302, -127, null], "900 K": [-551, -354, -170, null]}, "seebeck_coefficient_with_scattering_by_density_of_states_microvolt_per_K": {"300 K": [-359, -174, -47, null], "600 K": [-450, -256, -91, null], "900 K": [-502, -306, -128, null]}, "seebeck_coefficient_by_axis_microvolt_per_K": {"best conducting": {"300 K": [-408, -217, -71, null], "600 K": [-498, -303, -127, null], "900 K": [-552, -355, -170, null]}, "second": {"300 K": [-408, -217, -70, null], "600 K": [-498, -302, -127, null], "900 K": [-552, -355, -170, null]}, "third": {"300 K": [-408, -216, -70, null], "600 K": [-497, -302, -126, null], "900 K": [-550, -354, -169, null]}}, "conductivity_over_relaxation_time_1e18_per_ohm_m_s": {"300 K": [0.054, 0.54, 5.2, null], "600 K": [0.053, 0.53, 5.2, null], "900 K": [0.052, 0.52, 5.1, null]}, "conductivity_over_relaxation_time_by_axis_1e18_per_ohm_m_s": {"best conducting": {"300 K": [0.056, 0.56, 5.5, null], "600 K": [0.055, 0.55, 5.4, null], "900 K": [0.054, 0.54, 5.3, null]}, "second": {"300 K": [0.055, 0.55, 5.3, null], "600 K": [0.054, 0.54, 5.2, null], "900 K": [0.053, 0.53, 5.1, null]}, "third": {"300 K": [0.051, 0.51, 4.9, null], "600 K": [0.05, 0.5, 4.8, null], "900 K": [0.049, 0.48, 4.7, null]}}, "fermi_level_above_the_conduction_band_bottom_eV": {"300 K": [-0.06, 0.01, 0.15, null], "600 K": [-0.17, -0.04, 0.13, null], "900 K": [-0.3, -0.12, 0.1, null]}, "conductivity_mass_in_electron_masses": {"300 K": [0.52, 0.52, 0.54, null], "600 K": [0.53, 0.53, 0.55, null], "900 K": [0.54, 0.55, 0.56, null]}, "seebeck_mass_in_electron_masses": {"300 K": [0.51, 0.51, 0.52, null], "600 K": [0.52, 0.52, 0.52, null], "900 K": [0.52, 0.52, 0.53, null]}, "highest_power_factor_over_relaxation_time_1e10_W_per_m_K2_s": {"300 K": 3.0, "600 K": 8.3, "900 K": 15}, "doping_at_that_power_factor_per_cm3": {"300 K": 3e+19, "600 K": 9e+19, "900 K": 2e+20}, "seebeck_coefficient_at_that_power_factor_microvolt_per_K": {"300 K": -130, "600 K": -132, "900 K": -131}, "gap_of_these_bands_eV": 3.73}, "ground_state": {"method": "r²SCAN", "program": "dft", "energy_above_hull_meV_per_atom": 0, "magnetic_order": "none"}, "notes_on_the_results": {"notes": ["The bands have a gap of 3.73 eV, against a gap of 3.73 eV without spin–orbit coupling.", "Within 0.3 eV of their bottom, the conduction bands have minima at Γ (one valley).", "A null Seebeck coefficient at one doping is where the Fermi level would lie over 0.5 eV beyond the gap, which wasn't calculated."]}, "run_times": {"this_property": ["r²SCAN+SOC single point with band energies, 3 runs (28 atoms, 36 k-points): from 35 s (bands at 40 k-points) to 93 s (bands at 80 k-points) on 16 vCPUs, summing to 2.7 min.", "BoltzTraP2, band interpolation and Boltzmann transport (28 atoms, 14 bands, 120 irreducible k-points): 6 s on 4 vCPUs (AMD EPYC).", "BoltzTraP2, band interpolation and search for valleys (28 atoms, 14 bands, 120 irreducible k-points): 3 s on 4 vCPUs (AMD EPYC).", "Together these used 44 vCPU-minutes."]}}